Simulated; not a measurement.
{"formula": "HfTe2S6", "space_group": "C2/m", "property": "orbital make-up of the electronic states", "method": {"name": "r²SCAN+rVV10, with Löwdin's projections of the states", "program": "our DFT code", "known_error": "In our tests on 61 crystals, our DFT code and VASP agreed within 0.05 eV on a centre and 1 point on a share nine times in ten, but another choice of orbitals often changes a share by 10 to 60% of itself, and typically moves a centre by 0.1 eV, or by 0.3 for an early metal's d and 0.7 for a metal's p."}, "notes": ["Our DFT code projects the states on free atoms' orbitals, made orthogonal by Löwdin's method, and our own script averages over energy, so counts and shares are approximate.", "A shell's centre is the mean energy of the middle 80% of its filled states, over all its element's atoms, and its marks are the means around their 10% and 90% points. Its count includes its share of the bonds, so a formally empty shell has one too.", "Energies are from the valence-band top, and states are counted down to −17 eV. A shell may have gaps between its marks, so its centre is a mean and needn't be a level. Weight in a distant band can pull a mark far out, and the centre too.", "The shares of the highest filled and the lowest empty state are means over any states that are degenerate with them. Those within 0.3 eV can differ, since a flatter band nearby can outweigh that state.", "The rest of the states lies in shells that aren't named, such as most elements' outer s, or in no orbital, as between the atoms. Most metals' empty p shells aren't projected on, so their neighbours' counts and shares take in part of that weight.", "These states are calculated without spin–orbit coupling, which would split Hf 5d and Te 5p.", "The remaining notes are on the crystal's structure and ground state.", "Without spin–orbit coupling, a narrow gap in r²SCAN+rVV10 of a compound of Sb, Te, Hg or Tl can be too wide as well as too narrow."], "structure": {"cell": {"a": 12.118, "b": 3.73, "c": 10.611, "beta": 114.05}, "sites": [["Hf", "2a", 0, 0, 0], ["Te", "4i", 0.3336, 0, 0.6697], ["S", "4i", -0.0057, 0, 0.2369], ["S", "4i", 0.3361, 0, 0.4152], ["S", "4i", 0.3402, 0, 0.9191]], "relaxed_in": "r²SCAN+rVV10", "starting_structure": "a calculated one from the Alexandria database"}, "values": {"filled_shells": {"Hf 5d": {"electrons_per_atom": 2.6, "centre_eV": null, "lower_mark_eV": null, "upper_mark_eV": -1.3}, "Te 5s": {"electrons_per_atom": 2.0, "centre_eV": -11.32, "lower_mark_eV": -15.3, "upper_mark_eV": -1.6}, "Te 5p": {"electrons_per_atom": 3.0, "centre_eV": null, "lower_mark_eV": null, "upper_mark_eV": -3.4}, "S 3p": {"electrons_per_atom": 4.5, "centre_eV": -2.79, "lower_mark_eV": -5.5, "upper_mark_eV": -1.0}}, "shares_within_0.3_eV_of_the_valence_band_top_percent": {"S 3p": 77, "Te 5s": 14, "Hf 5d": 5, "Te 5p": 1, "the rest": 2}, "shares_within_0.3_eV_of_the_conduction_band_bottom_percent": {"Te 5p": 49, "S 3p": 28, "Hf 5d": 10, "the rest": 14}, "shares_of_the_highest_filled_state_percent": {"S 3p": 84, "Te 5s": 14, "the rest": 2}, "shares_of_the_lowest_empty_state_percent": {"Te 5p": 53, "S 3p": 29, "Hf 5d": 2, "the rest": 16}}, "ground_state": {"method": "r²SCAN+rVV10", "program": "our DFT code", "energy_above_hull_meV_per_atom": 82, "magnetic_order": "none"}, "notes_on_the_results": {"notes": ["Part of Hf 5d lies far down, among the s bands, which pull its lower mark down to −12.3 eV, and can pull its centre too, which comes out at −4.11 eV, so neither is given as a value.", "Part of Te 5p lies far down, among the s bands, which pull its lower mark down to −12.8 eV, and can pull its centre too, which comes out at −5.73 eV, so neither is given as a value."]}, "run_times": {"this_property": ["Our DFT code, r²SCAN+rVV10 single point with density of states (9 atoms, 7×7×7 k-mesh, 16×16×16 k-mesh for the density of states): 71 s on 16 vCPUs (AMD EPYC)."]}}